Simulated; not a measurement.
{"material": "amorphous Ge₃₁Sb₃₀Se₂₅Te₁₄", "family": "infrared chalcogenide glasses", "design": {"base": "Ge", "second": "Se", "second_percent": 25, "third": "Te", "third_percent": 14, "fourth": "Sb", "fourth_percent": 30}, "nominal_atomic_percent": {"Ge": 31.0, "Sb": 30.0, "Se": 25.0, "Te": 14.0}, "method": "One cell of this glass, which learned potentials quenched from the melt and DFT then relaxed. One cell's values scatter about the glass's. The melts were cooled under a load, which was chosen to bring six trial glasses near their measured densities. So fast a quench leaves more disorder than a real glass has, and the composition may really crystallise or unmix. The cells were relaxed in r²SCAN+rVV10 at one k-point, without spin, first by VASP and then more tightly by our DFT code, which moved this cell's atoms by up to 0.06 Å. The density, the neighbours, the spectrum and HSE06's levels are our DFT code's, of the cells as it left them. The moduli, the formation energy and any dielectric constant are VASP's, of the cells as VASP had left them. A cell counts as relaxed if no force is over 0.15 eV/Å. A learned potential proposes how the ions follow a strain or a field, and directions in which it slides are pinned. That can leave one cell's modulus a fifth too high. The moduli are Voigt's averages, an upper bound. Neighbours are counted within 0.4 Å of the sum of their covalent radii but not across four-membered rings, and their means are over the atoms. The mean bond length averages each kind of bond's median. The formation energy is from the elements' crystals and molecules, whose runs had their own cutoff and k-meshes, with no correction. The electrons' responses are plain r²SCAN's. The spectrum is our DFT code's, of independent electrons on a 2×2×2 mesh, with the empty bands raised by HSE06's shift. Tauc's line is fitted where α is 100,000 to 400,000 per cm. The index is at 1550 nm, from that spectrum alone. The index leaves out the defects' absorption, below the Tauc gap or under 0.25 eV in r²SCAN. A nearly gapless cell's index can be a fifth from the others'. In plain r²SCAN this cell's gap is 0.33 eV at Γ, but 0.12 eV on the spectrum's mesh, so a gap at Γ overstates its band gap.", "check_against_measurements": {"summary": "Against measurements on chalcogenide films and glasses, this method's mean error, and its root-mean-square error in a change, were: density 3% low and 4% (32 cases, and 1 with no value); Young's modulus 14% low and 20% (32 cases); index 7% high and 11% (18 cases); dielectric constant κ 4% high and 24% (8 cases, and 2 with no value); Tauc gap 22% low and 29% (27 cases). Over amorphous materials of all sorts, they were 1% high and 2% for 50 bond lengths, and 1% high and 13% for 53 coordination numbers. Between like materials the Tauc gap did no better than predicting no change. There were too few cases to judge dielectric constant κ. No formation energy or thermal conductivity was compared. The check didn't have our DFT code's relaxation, spectra and levels, so the errors with those are untested.", "properties": {"density": {"bar": "met", "least_change_taken_as_resolved": "10%"}, "Young's modulus": {"bar": "missed, with an error in a change of 20%, against a bar of 13% and 44% for predicting no change", "least_change_taken_as_resolved": "22%"}, "refractive index": {"bar": "missed, with an error in a change of 11%, against a bar of 3.5% and 22% for predicting no change", "least_change_taken_as_resolved": "13%"}, "mean bond length": {"bar": "missed, with an error in a change of 2.7% among films, against a bar of 2% and 22% for predicting no change", "least_change_taken_as_resolved": "4%"}, "mean coordination number": {"bar": "missed, with an error in a change of 13% (15% among films), against a bar of 10% and 69% for predicting no change", "least_change_taken_as_resolved": "17%"}}, "failed": {"Tauc gap, between like materials": "an error in a change of 29%, against a bar of 9% and 24% for predicting no change"}}, "atoms_in_the_cell": {"Ge": 31, "Sb": 30, "Se": 25, "Te": 14}, "density_g_per_cm3": 5.368, "youngs_modulus_gpa": null, "mean_coordination": 3.02, "mean_bond_length_angstrom": 2.649, "formation_energy_ev_per_atom": -0.002, "refractive_index": null, "tauc_gap_ev": 0.277, "bulk_modulus_gpa": null, "shear_modulus_gpa": null, "hse06_gap_between_levels_at_gamma_ev": 0.498, "failures": ["It gave no response to a field. As VASP had left it, its gap in r²SCAN is under 0.25 eV on the spectrum's finer mesh, which is too narrow for a finite field, and its response is left out."], "structure_from_the_learned_potential": {"cubic_cell_side_angstrom": 14.34, "positions_angstrom": {"Ge": [[2.146, 9.107, 4.092], [2.643, 11.014, 5.789], [3.165, 13.947, 13.332], [8.768, 0.073, 8.284], [12.741, 12.377, 7.171], [1.379, 0.899, 5.826], [0.566, 5.472, 12.828], [1.179, 6.692, 3.893], [13.793, 5.743, 2.229], [14.337, 1.7, 14.336], [11.755, 2.161, 5.042], [11.227, 13.867, 0.902], [12.136, 0.527, 6.929], [1.224, 10.496, 12.862], [12.398, 1.623, 1.465], [3.68, 7.851, 0.583], [13.207, 10.826, 13.698], [10.047, 7.493, 6.908], [11.459, 5.278, 3.057], [4.797, 5.869, 5.313], [10.469, 7.535, 2.973], [4.879, 12.137, 5.066], [12.572, 4.705, 12.045], [2.223, 13.303, 2.768], [8.336, 11.203, 6.461], [11.534, 7.663, 13.848], [11.921, 10.341, 1.537], [2.247, 3.672, 5.263], [10.616, 3.217, 1.904], [2.753, 10.167, 0.461], [8.849, 7.977, 4.79]], "Sb": [[1.362, 12.907, 8.909], [4.869, 10.617, 11.432], [11.374, 4.823, 5.713], [5.247, 4.99, 14.212], [4.234, 2.123, 10.899], [0.691, 8.712, 8.598], [9.948, 9.918, 8.18], [9.571, 5.393, 10.098], [8.686, 14.147, 0.094], [7.157, 6.057, 3.911], [9.67, 9.051, 0.821], [5.21, 0.461, 5.458], [6.844, 3.513, 1.703], [5.664, 12.938, 9.863], [2.288, 6.335, 8.095], [7.821, 7.599, 11.963], [6.084, 11.186, 2.802], [6.012, 4.354, 11.482], [6.365, 7.68, 0.137], [8.912, 2.747, 14.247], [12.287, 4.572, 9.362], [8.381, 2.836, 10.772], [0.837, 8.184, 11.443], [5.551, 0.997, 1.121], [4.105, 12.363, 1.052], [9.056, 10.173, 12.34], [4.712, 6.678, 9.908], [8.532, 4.081, 5.625], [14.202, 1.426, 11.646], [6.535, 8.934, 9.8]], "Se": [[10.627, 5.571, 13.267], [13.572, 1.591, 3.568], [3.892, 7.716, 6.553], [2.88, 10.804, 8.245], [14.213, 1.456, 7.727], [5.634, 0.13, 11.996], [1.756, 12.546, 11.6], [9.755, 1.84, 3.708], [3.211, 5.276, 3.472], [11.828, 2.402, 12.22], [11.718, 10.437, 6.32], [11.636, 12.38, 2.699], [8.961, 13.517, 6.072], [13.319, 11.987, 9.444], [3.382, 0.549, 7.303], [3.353, 7.227, 12.011], [8.603, 10.307, 4.229], [6.001, 11.132, 6.961], [10.841, 1.12, 8.847], [4.316, 3.953, 6.65], [13.768, 7.371, 0.41], [12.462, 8.863, 3.384], [1.111, 10.331, 2.249], [0.99, 13.911, 0.685], [0.538, 5.559, 5.936]], "Te": [[0.454, 12.519, 5.473], [3.319, 2.348, 13.57], [7.986, 5.987, 7.789], [6.671, 11.125, 13.562], [12.128, 13.064, 12.902], [6.967, 1.986, 8.405], [12.5, 7.295, 8.815], [4.556, 8.594, 3.15], [12.192, 9.22, 11.822], [3.618, 1.392, 3.21], [8.442, 12.641, 10.173], [1.047, 3.976, 0.913], [7.58, 13.842, 2.697], [1.207, 3.749, 10.655]]}}, "structure_relaxed_by_dft": {"cubic_cell_side_angstrom": 14.406, "positions_angstrom": {"Ge": [[1.913, 9.233, 4.29], [2.703, 11.223, 5.833], [2.912, 14.049, 13.42], [8.835, 0.145, 8.375], [12.933, 12.484, 7.057], [1.429, 0.97, 5.718], [0.56, 5.43, 12.884], [1.337, 6.714, 3.753], [13.845, 5.682, 2.286], [0.005, 1.683, 0.103], [11.71, 2.149, 5.08], [11.319, 13.909, 0.842], [12.216, 0.534, 6.923], [1.07, 10.251, 12.887], [12.416, 1.619, 1.498], [3.622, 7.812, 0.848], [13.146, 10.694, 13.695], [10.027, 7.709, 6.932], [11.492, 5.307, 3.092], [4.896, 5.975, 5.328], [10.519, 7.6, 2.991], [4.931, 12.324, 5.122], [12.631, 4.71, 12.047], [2.223, 12.964, 2.684], [8.354, 11.373, 6.476], [11.5, 7.56, 13.977], [11.881, 10.307, 1.501], [2.516, 3.637, 5.189], [10.64, 3.237, 1.918], [2.6, 10.062, 0.434], [8.882, 8.161, 4.803]], "Sb": [[1.412, 13.056, 9.199], [4.986, 10.663, 11.448], [11.386, 4.784, 5.729], [5.266, 5.121, 0.029], [4.358, 2.076, 11.079], [0.811, 8.67, 8.684], [10.041, 10.159, 8.166], [9.617, 5.579, 10.161], [8.757, 14.155, 0.119], [7.207, 6.255, 3.946], [9.61, 9.019, 0.81], [5.293, 0.599, 5.423], [6.857, 3.469, 1.779], [5.769, 13.033, 9.902], [2.243, 6.221, 7.997], [7.8, 7.657, 12.173], [6.059, 11.291, 2.833], [6.047, 4.468, 11.7], [6.335, 7.803, 0.32], [8.905, 2.692, 14.39], [12.248, 4.687, 9.334], [8.468, 3.024, 10.894], [0.797, 7.954, 11.46], [5.542, 1.009, 1.12], [4.089, 12.244, 0.808], [9.16, 10.224, 12.393], [4.692, 6.575, 10.08], [8.506, 4.213, 5.696], [14.295, 1.324, 11.806], [6.561, 8.817, 9.902]], "Se": [[10.677, 5.423, 13.385], [13.586, 1.7, 3.616], [3.855, 7.735, 6.612], [2.872, 11.104, 8.292], [14.289, 1.576, 7.587], [5.799, 0.126, 12.073], [1.813, 12.272, 11.738], [9.747, 1.867, 3.709], [3.461, 5.259, 3.43], [11.945, 2.374, 12.189], [11.798, 10.57, 6.26], [11.739, 12.404, 2.603], [8.798, 13.732, 6.102], [13.434, 12.057, 9.358], [3.416, 0.725, 7.22], [3.399, 7.443, 12.101], [8.64, 10.515, 4.213], [6.035, 11.135, 6.95], [10.963, 1.14, 8.868], [4.539, 4.026, 6.635], [13.757, 7.309, 0.437], [12.509, 8.929, 3.383], [1.021, 10.451, 2.242], [0.944, 13.896, 0.701], [0.713, 5.484, 5.827]], "Te": [[0.498, 12.728, 5.283], [3.37, 2.391, 13.746], [8.001, 6.132, 7.858], [6.749, 11.176, 13.591], [12.183, 13.002, 12.917], [7.063, 2.139, 8.584], [12.722, 7.323, 8.419], [4.392, 8.776, 3.304], [12.146, 8.999, 11.849], [3.57, 1.207, 3.179], [8.546, 12.694, 10.182], [1.036, 3.967, 0.975], [7.625, 13.885, 2.689], [1.212, 3.626, 10.841]]}}, "structure_as_vasp_had_left_it": {"cubic_cell_side_angstrom": 14.419, "positions_angstrom": {"Ge": [[1.914, 9.231, 4.292], [2.706, 11.218, 5.851], [2.924, 14.056, 13.422], [8.848, 0.149, 8.388], [12.948, 12.504, 7.063], [1.438, 0.973, 5.727], [0.571, 5.438, 12.89], [1.326, 6.713, 3.762], [13.853, 5.685, 2.279], [0.003, 1.677, 0.102], [11.724, 2.154, 5.086], [11.322, 13.915, 0.848], [12.233, 0.541, 6.932], [1.056, 10.257, 12.902], [12.425, 1.614, 1.501], [3.62, 7.808, 0.838], [13.143, 10.701, 13.702], [10.051, 7.715, 6.927], [11.496, 5.308, 3.09], [4.894, 5.979, 5.334], [10.512, 7.6, 2.988], [4.933, 12.332, 5.134], [12.654, 4.709, 12.05], [2.224, 12.976, 2.69], [8.367, 11.388, 6.484], [11.507, 7.563, 13.982], [11.885, 10.309, 1.5], [2.509, 3.638, 5.211], [10.642, 3.233, 1.92], [2.589, 10.063, 0.439], [8.878, 8.167, 4.806]], "Sb": [[1.415, 13.072, 9.211], [4.988, 10.684, 11.447], [11.401, 4.795, 5.739], [5.259, 5.13, 0.036], [4.375, 2.082, 11.087], [0.815, 8.707, 8.679], [10.065, 10.172, 8.17], [9.638, 5.596, 10.181], [8.753, 14.156, 0.124], [7.208, 6.248, 3.948], [9.607, 9.021, 0.804], [5.302, 0.601, 5.435], [6.853, 3.471, 1.788], [5.792, 13.059, 9.906], [2.249, 6.241, 8.016], [7.803, 7.663, 12.173], [6.068, 11.298, 2.84], [6.059, 4.487, 11.718], [6.343, 7.817, 0.322], [8.902, 2.689, 14.401], [12.266, 4.688, 9.332], [8.485, 3.031, 10.913], [0.789, 7.967, 11.456], [5.534, 1.003, 1.118], [4.092, 12.245, 0.807], [9.167, 10.239, 12.394], [4.686, 6.592, 10.09], [8.513, 4.212, 5.713], [14.318, 1.314, 11.813], [6.568, 8.831, 9.893]], "Se": [[10.694, 5.417, 13.393], [13.602, 1.703, 3.62], [3.861, 7.748, 6.616], [2.883, 11.11, 8.317], [14.308, 1.583, 7.599], [5.828, 0.135, 12.087], [1.811, 12.273, 11.752], [9.754, 1.864, 3.72], [3.455, 5.259, 3.44], [11.966, 2.371, 12.202], [11.812, 10.592, 6.25], [11.762, 12.408, 2.607], [8.805, 13.75, 6.11], [13.446, 12.067, 9.365], [3.424, 0.723, 7.238], [3.404, 7.513, 12.099], [8.643, 10.528, 4.216], [6.045, 11.147, 6.964], [10.978, 1.153, 8.876], [4.536, 4.037, 6.657], [13.77, 7.314, 0.425], [12.51, 8.923, 3.382], [1.011, 10.452, 2.25], [0.952, 13.905, 0.696], [0.709, 5.487, 5.841]], "Te": [[0.506, 12.738, 5.291], [3.376, 2.393, 13.759], [8.016, 6.143, 7.87], [6.75, 11.181, 13.604], [12.185, 13.016, 12.927], [7.073, 2.15, 8.598], [12.739, 7.335, 8.421], [4.397, 8.774, 3.303], [12.147, 9.004, 11.848], [3.564, 1.202, 3.188], [8.572, 12.699, 10.193], [1.038, 3.967, 0.967], [7.625, 13.896, 2.704], [1.225, 3.622, 10.847]]}}, "electronic_dielectric_constant": null, "notes_on_the_results": {"why_null": "Values of refractive_index that aren't known to be sound are left out. Values of youngs_modulus_gpa, bulk_modulus_gpa and shear_modulus_gpa that aren't known to be sound are left out."}, "run_times": ["melt and quench on a learned NEP in LAMMPS, and an anneal on PET-MAD-S 1.6, 6 runs (100 atoms): 834 to 1,157 s each on 4 vCPUs (AMD EPYC, Intel Xeon).", "r²SCAN+rVV10 relaxation in our DFT code, 6 runs (100 atoms): 92 to 287 s each on 8 vCPUs (AMD EPYC, Intel Xeon).", "r²SCAN optical spectrum and HSE06 levels in our DFT code, 6 runs (100 atoms): 121 to 319 s each on 16 vCPUs (AMD EPYC, Intel Xeon)."]}